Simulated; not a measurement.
{"formula": "Sr2CuReO6", "space_group": "C2/m", "property": "band gap", "method": {"name": "HSE06, without phonons or spin–orbit coupling, but for the values that name the coupling", "program": "dft", "known_error": "In our tests on nine compounds of Cu with an early transition metal, HSE06 was usually too wide, by 0.3 eV on average, and in two such oxides of Ag it was within 0.25."}, "notes": ["The change that spin–orbit coupling makes to the gap is from HSE06 made self-consistent with it.", "Coordinates of k are in the reciprocal axes of the conventional cell.", "The remaining notes are on the crystal's structure and ground state.", "r²SCAN binds monovalent Cu in oxides too weakly against divalent Cu and the metal, by about 0.1 eV for each Cu atom in our test against measurement. So it makes Cu₂O unstable against CuO and Cu, though the real one is stable.", "The ground state's two gaps alone don't show whether spin–orbit coupling has inverted the bands."], "values": {"band_gap_eV": 1.07, "gap_type": "direct", "valence_top_at": "zone-boundary point k = (0, 0, 0.5)", "conduction_bottom_at": "zone-boundary point k = (0, 0, 0.5)", "least_direct_gap_eV": 1.07, "band_gap_with_spin_orbit_eV": 0.96, "least_direct_gap_with_spin_orbit_eV": 0.96}, "structure": {"cell": {"a": 9.672, "b": 5.586, "c": 5.719, "beta": 125.59}, "sites": [["Sr", "4i", 0.2509, 0, 0.7465], ["Cu", "2a", 0, 0, 0], ["Re", "2d", 0, 0.5, 0.5], ["O", "4i", 0.2659, 0, 0.1926], ["O", "8j", 0.0402, 0.2625, 0.3112]], "relaxed_in": "r²SCAN", "starting_structure": "a calculated one from the Alexandria database"}, "ground_state": {"method": "r²SCAN", "program": "dft", "energy_above_hull_meV_per_atom": 50, "band_gap_eV": 0.29, "band_gap_with_spin_orbit_eV": 0.19, "magnetic_order": "none"}, "run_times": {"this_property": ["HSE06 single point with band energies (10 atoms, 5×5×5 k-mesh, bands at 7 k-points): 34 s on 16 vCPUs (Intel Xeon).", "HSE06+SOC single point with band energies, 2 runs (10 atoms, 5×5×5 k-mesh): 3.4 min (bands at 2 k-points) and 4.5 min (bands at 5 k-points) on 16 vCPUs (Intel Xeon).", "Together these used 2.2 vCPU-hours."]}}